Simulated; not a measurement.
{"formula": "CoIr3", "space_group": "P-6m2", "property": "optical response and colour of a metal", "method": {"name": "r²SCAN", "program": "dft", "known_error": "In our tests on 21 metals, its reflectance near 633 nm missed the measured one by 4 percentage points in the median, but by 19 to 28 in copper, TiN and AuAl₂, and in an earlier test by 38 in VN."}, "notes": ["The spectrum is that of independent particles, without local fields or spin–orbit coupling. The free electrons' damping isn't calculated, but taken as 0.1 eV. The transitions between bands are smeared by 0.1 eV, and their lifetimes, which would smooth peaks and dips, are left out.", "A reflectance is a flat surface's at normal incidence, and the colour is that of its mirror reflection in daylight. They and ε are means over polarisations. The film is free-standing and has that mean ε, and the sunlight is AM1.5G. The sphere is far smaller than the wavelength, and a value for a range is a mean over photon energy.", "These are the figures of the magnetic order that is given, and can change much with that order. The plasma energy and colour can be far off if the moments are false.", "The lowest plasmon is taken as the first energy at which ε₁ rises through zero with an ε₂ under 2, or under 5 if that zero is sharp.", "The remaining notes are on the crystal's structure and ground state.", "r²SCAN puts the magnetic metals Cr, Fe and Co too low in energy beside many of their compounds, so one that has been made can seem unstable, most of all where that element is among its competing phases.", "r²SCAN can give a metal moments that are too large, or that the real one lacks, and can choose the wrong order."], "caution": "The crystal's structure or ground state is in some doubt; see the notes after the results.", "values": {"unscreened_plasma_energy_of_free_electrons_eV": 6.01, "least_unscreened_plasma_energy_over_polarisations_eV": 3.42, "polarisation_of_plasmon_and_onset": "across c", "lowest_plasmon_eV": null, "interband_onset_eV": null, "reflectance_percent": {"450 nm": 67, "550 nm": 69, "633 nm": 70, "650 nm": 71}, "permittivity_at_633_nm": {"ε1": -14, "ε2": 38}, "interband_ε2": {"0.5 eV": 136, "0.75 eV": 90, "1 eV": 76, "1.25 eV": 58, "1.5 eV": 48, "2 eV": 37, "3 eV": 22, "5 eV": 7.7}, "plasmonic_quality_−ε1/ε2_at_633_nm": 0.38, "colour_CIELAB": {"L*": 87, "a*": 0, "b*": 2, "C*": 2}, "sunlight_absorbed_by_an_opaque_piece_percent": 27, "daylight_through_a_10_nm_film_percent": 11, "width_of_hyperbolic_range_eV": 0.0, "absorption_of_a_small_sphere_in_water_um2_per_um3": {"400 to 700 nm": 8.6, "700 to 1350 nm": 2.4}, "mean_interband_ε2_from_800_to_2500_nm": 77}, "structure": {"cell": {"a": 2.7, "c": 8.592}, "sites": [["Co", "1a", 0, 0, 0], ["Ir", "1b", 0, 0, 0.5], ["Ir", "2h", "1/3", "2/3", 0.2393]], "relaxed_in": "r²SCAN", "starting_structure": "a calculated one from the Alexandria database"}, "ground_state": {"method": "r²SCAN", "program": "dft", "energy_above_hull_meV_per_atom": 48, "magnetic_order": "antiferromagnetic", "kind_of_order_is_decided_in_this_method": false}, "notes_on_the_results": {"notes": ["The free electrons' plasma energy is 6.01 eV (6.9 across c and 3.4 along c). The plasmon is given for light polarised across c, where the crystal conducts best. That polarisation's ε₁ first rises through zero at 7.97 eV, but with an ε₂ of 3.3 that is too damped to count as a plasmon. With such a loss a zero counts only if its width is under a fifth of its energy, and this one's width is 2.81 eV. That polarisation has no plasmon up to 24 eV.", "For light polarised across c, the ε₂ of the transitions between bands is already over 1 at 0.3 eV, the lowest energy that is looked at, so no onset is given.", "The absorption of a small sphere of it in water has no strong, clear peak between 0.5 and 5 eV, but rises to 53 μm² per μm³ by 5 eV. The sphere's plasmon needs ε₁ near −3.5 and a small ε₂.", "The remaining notes are on the crystal's structure and ground state.", "Another structure of this formula, one built by analogy with a form of NiIr₃, in space group I4/mmm, lies 45 meV per atom below the crystal.", "The magnetic order is undecided, since the lowest states are too close to rank with confidence."]}, "run_times": {"this_property": ["r²SCAN single point with independent-particle optics (8 atoms, 2,500 k-points, 149 bands, k·p interpolation between the k-points, spin-polarised): 3.1 min on 16 vCPUs (AMD EPYC)."]}}